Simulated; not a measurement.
{"formula": "RbLiFe2Br8", "space_group": "C2/m", "property": "orbital make-up of the electronic states", "method": {"name": "r²SCAN+U+rVV10 (U = 2.5 eV on Fe), with Löwdin's projections of the states", "program": "our DFT code", "known_error": "In our tests on eleven compounds of Cr to Ni, VASP's U, which acts on other orbitals than our DFT code's, gave the d states 1 to 9 points more of the valence edge, in one made the lowest empty state another band's, and moved the d states' centre up by up to 0.4 eV and the anion's p down by up to 0.6 in the five where those were compared, while another choice of orbitals often changes a share by 10 to 60% of itself."}, "notes": ["Our DFT code projects the states on free atoms' orbitals, made orthogonal by Löwdin's method, and our own script averages over energy, so counts and shares are approximate.", "A shell's centre is the mean energy of the middle 80% of its filled states, over all its element's atoms, and its marks are the means around their 10% and 90% points. Its count includes its share of the bonds, so a formally empty shell has one too.", "Energies are from the valence-band top, and states are counted down to −12 eV, or −17 for Rb 4p and Br 4p. A shell may have gaps between its marks, so its centre is a mean and needn't be a level. Weight in a distant band can pull a mark far out, and the centre too.", "The U lowers the filled states of the shell that it acts on and raises the empty ones, so these figures depend on its size.", "The shares of the highest filled and the lowest empty state are means over any states that are degenerate with them. Those within 0.3 eV can differ, since a flatter band nearby can outweigh that state.", "The rest of the states lies in shells that aren't named, such as most elements' outer s, or in no orbital, as between the atoms. Most metals' empty p shells aren't projected on, so their neighbours' counts and shares take in part of that weight.", "These states are calculated without spin–orbit coupling, which would split Br 4p and Rb 4p.", "The remaining notes are on the crystal's structure and ground state.", "In our tests on five chlorides and bromides, the gap in r²SCAN with a U was up to 1.5 eV too narrow.", "r²SCAN+U+rVV10 can choose the wrong magnetic order, or give one to a crystal that really has none."], "structure": {"cell": {"a": 10.771, "b": 7.572, "c": 9.639, "beta": 99.9}, "sites": [["Rb", "2a", 0, 0, 0], ["Li", "2c", 0, 0, 0.5], ["Fe", "4i", 0.3974, 0, 0.7121], ["Br", "4i", 0.2481, 0, 0.5054], ["Br", "4i", 0.3174, 0, 0.924], ["Br", "8j", 0.0306, 0.2506, 0.7108]], "relaxed_in": "r²SCAN+U+rVV10 (U = 2.5 eV on Fe)", "starting_structure": "a calculated one from the Alexandria database"}, "values": {"filled_shells": {"Rb 4p": {"electrons_per_atom": 6.0, "centre_eV": -9.39, "lower_mark_eV": -9.4, "upper_mark_eV": -9.3}, "Fe 3d": {"electrons_per_atom": 5.9, "centre_eV": -5.51, "lower_mark_eV": -6.2, "upper_mark_eV": -1.5}, "Br 4p": {"electrons_per_atom": 5.5, "centre_eV": -1.46, "lower_mark_eV": -3.1, "upper_mark_eV": -0.4}}, "shares_within_0.3_eV_of_the_valence_band_top_percent": {"Br 4p": 95, "Fe 3d": 5, "the rest": 1}, "shares_within_0.3_eV_of_the_conduction_band_bottom_percent": {"Fe 3d": 77, "Br 4p": 20, "the rest": 3}, "shares_of_the_highest_filled_state_percent": {"Br 4p": 91, "Fe 3d": 8, "the rest": 1}, "shares_of_the_lowest_empty_state_percent": {"Fe 3d": 77, "Br 4p": 20, "the rest": 3}}, "ground_state": {"method": "r²SCAN+U+rVV10", "program": "our DFT code", "energy_above_hull_meV_per_atom": 35, "magnetic_order": "antiferromagnetic"}, "notes_on_the_results": {"notes": ["The highest energy at which Rb 4p holds most of the states is −9.33 eV, and the next band begins 3.15 eV above that."]}, "run_times": {"this_property": ["Our DFT code, r²SCAN+U+rVV10 single point with density of states (24 atoms, 36 k-points, 270-point k-mesh for the density of states, spin-polarised): 3.0 min on 16 vCPUs (Intel Xeon)."]}}